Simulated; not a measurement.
{"formula": "Ti5Mn7", "space_group": "P-3m1", "property": "electric field gradients and quadrupole couplings", "method": {"name": "r²SCAN", "program": "dft", "known_error": "In our tests on 74 crystals, none a known magnet or with a U, 83 quadrupole couplings lay typically 10% from the measured ones, but small ones can be far off, and in four salts with nearly degenerate d orbitals Fe's Mössbauer splittings were mostly 1.6 to 3 times too large."}, "notes": ["The gradients are for atoms at rest. Vzz is the tensor's principal value of largest size. A coupling is the size of eQVzz/h, for the isotope's tabulated quadrupole moment Q (Stone, IAEA, INDC(NDS)-0833, 2021). A site's number counts its element's sites in the structure's order.", "The gradients are those of the magnetic state, whose order, uneven filling of the orbitals or slight distortion can give a site a gradient or an asymmetry that the structure's symmetry forbids. Where it makes a site's atoms differ, the largest is given. An NQR line leaves out the hyperfine field of that order, which would split it.", "The remaining notes are on the crystal's structure and ground state.", "r²SCAN can give a metal moments that are too large, or that the real one lacks, and can choose the wrong order."], "caution": "Some of these results are doubtful; see the notes after them.", "values": {"sites": {"Ti1": {"Vzz_1e21_V_per_m2": 2.13, "asymmetry": 0.0, "isotope": "49Ti", "quadrupole_coupling_size_MHz": 12.7, "highest_NQR_line_MHz": 2.73}, "Ti2": {"Vzz_1e21_V_per_m2": -0.74, "asymmetry": 0.0, "isotope": "49Ti", "quadrupole_coupling_size_MHz": 4.44, "highest_NQR_line_MHz": 0.952}, "Ti3": {"Vzz_1e21_V_per_m2": -1.68, "asymmetry": 0.0, "isotope": "49Ti", "quadrupole_coupling_size_MHz": 10.1, "highest_NQR_line_MHz": 2.15}, "Mn1": {"Vzz_1e21_V_per_m2": -0.77, "asymmetry": 0.0, "Vzz_axis": "along c", "isotope": "55Mn", "quadrupole_coupling_size_MHz": 6.11, "highest_NQR_line_MHz": 1.83}, "Mn2": {"Vzz_1e21_V_per_m2": 2.93, "asymmetry": 0.93, "Vzz_axis": "along c", "isotope": "55Mn", "quadrupole_coupling_size_MHz": 23.3, "highest_NQR_line_MHz": 6.25}}}, "structure": {"cell": {"a": 5.081, "c": 7.693}, "sites": [["Ti", "1a", 0, 0, 0], ["Ti", "2d", "1/3", "2/3", 0.0647], ["Ti", "2d", "1/3", "2/3", 0.4388], ["Mn", "1b", 0, 0, 0.5], ["Mn", "6i", 0.1721, 0.8279, 0.7408]], "relaxed_in": "r²SCAN", "starting_structure": "a calculated one from the Materials Project"}, "ground_state": {"method": "r²SCAN", "program": "dft", "energy_above_hull_meV_per_atom": 33, "magnetic_order": "ferrimagnetic"}, "notes_on_the_results": {"notes": ["By Löwdin's projections, Mn1's d orbitals hold 5.87 electrons, and dxy + dx²−y² − (dxz + dyz)/2 − dz² is −0.12, with z along the axis of Vzz; Mn2's d orbitals hold 5.83 electrons, and dxy + dx²−y² − (dxz + dyz)/2 − dz² is +0.03, with z along the axis of Vzz. These counts move charge from anions to cations, so they compare only between sites with like neighbours, and to about 0.03 electron. A positive imbalance makes Vzz more positive, but uneven p orbitals, which aren't counted, often outweigh it.", "At Ti1, Ti2 and Ti3, a coarser mesh of k-points may change the gradient by up to a quarter, or by 0.04 × 10²¹ V/m² where it is small.", "Where the asymmetry is near 1, Vzz's sign and axis say little."]}, "run_times": {"this_property": ["r²SCAN single point with electric field gradients, 2 runs (12 atoms, spin-polarised): 35 s (700 k-points) and 56 s (1,521 k-points) on 16 vCPUs.", "r²SCAN single point (12 atoms, 700 k-points, spin-polarised): 39 s on 16 vCPUs (AMD EPYC).", "Together these used 35 vCPU-minutes."]}}